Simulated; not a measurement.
{"formula": "KF", "space_group": "Fm-3m", "property": "relaxed structure and ground state", "method": {"name": "LDA", "program": "dft", "in_general": "The crystal is relaxed with density functional theory in a plane-wave PAW code, using LDA, the local density approximation, with spin. DFT starts from a learned potential's guess (PET-MAD or PET-OMat) where that lies near the starting structure, and from the starting structure too where the guess goes far. A few collinear magnetic orders are tried wherever a moment survives, and the relaxation keeps the starting symmetry unless such an order lowers it. All this is at 0 K, for perfectly ordered crystals, without zero-point energy, spin–orbit coupling, a Hubbard U or long-range dispersion forces.", "caveats": ["Its PAW files were made for PBE, and in tests two programs' LDA formation energies typically differed by 0.01 eV per atom, and by 0.02 in oxides."]}, "structure": {"cell": {"a": 5.163}, "sites": [["K", "4a", 0, 0, 0], ["F", "4b", 0.5, 0.5, 0.5]], "relaxed_in": "LDA", "starting_structure": "a measured one from the Crystallography Open Database", "before_relaxation": {"space_group": "Fm-3m", "cell": {"a": 5.347}, "sites": [["K", "4a", 0, 0, 0], ["F", "4b", 0.5, 0.5, 0.5]]}}, "values": {"volume_Å3_per_atom": 17.2, "density_g_per_cm3": 2.8, "formation_energy_eV_per_atom": -2.916, "band_gap_eV": 6.37, "least_direct_gap_eV": 6.37, "magnetic_order": "none"}, "measured": ["Measured at an unlisted temperature: a = 5.347 Å (Wyckoff, Crystal Structures, volume 1, 1963; COD 9008652). The relaxed volume is 10.0% smaller."], "notes_on_the_results": {"notes": ["Relaxed KF: space group Fm-3m, 2 atoms in the primitive cell, 17.20 Å³ per atom, 2.80 g/cm³", "Neighbours: K has 6 F at 2.58 Å [KF₆ octahedron]. F has 6 K at 2.58 Å. The shortest K–K distance is 3.65 Å.", "Formation energy: −2.916 eV per atom, from bcc K (space group Im-3m) and F₂ molecules.", "Magnetism: no moments survive from a start with parallel spins.", "Band gap (LDA): 6.37 eV, direct, at Γ."]}, "run_times": {"this_calculation": ["LDA single point, 2 runs (2 atoms): 1 s (6×6×6 k-mesh, spin-polarised) and 1 s (10×10×10 k-mesh) on 4 vCPUs (Intel Xeon).", "LDA relaxation (2 atoms, 6×6×6 k-mesh, 3 steps): 1 s on 4 vCPUs (Intel Xeon).", "LDA single point with band energies, 2 runs (2 atoms, 7×7×7 k-mesh): 1 s (bands at 68 k-points) and 1 s (bands at 11 k-points) on 4 vCPUs (Intel Xeon).", "Together these used 20 vCPU-seconds."]}}